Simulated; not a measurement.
{"material": "amorphous SiO₂/largely crystalline HfO₂ with an oxide layer of 50% Be and 50% Zr", "family": "dipole layers between amorphous silica and largely crystalline hafnia", "design": {"dopant": "Zr", "codopant": "Be", "share": 50}, "added_cations_1e14_per_cm2": {"Be": 3.63, "Zr": 3.63}, "method": "Learned potentials made this structure. NEP89 quenched the two films, and PET-MAD relaxed them, and then, with every mass set to 25 u, melted the middle of the stack at 5000 K, held it at 3200 K for 4.5 ps, cooled it to 1400 K in 9 ps and then to 100 K, and relaxed it. r²SCAN at 500 eV (PAW, Γ point, dipole correction) then relaxed it for up to 12 steps, towards 0.12 eV/Å. Atoms tagged 0 stayed where the potentials put them, and those tagged 2 moved as one body. The undoped stacks' and crystalline oxides' values were calculated beforehand in the DFT code, with the same PAW files. A threshold shift is the vacuum step of a blank, which is the same stack with a layer of HfO₂, less this stack's.", "check_against_measurements": "This method missed its check: for six elements, differences between mean shifts were 0.32 V off, where 0.25 was allowed and predicting no change gives 0.44. That supports a large change's direction, and not its size. The other quantities are unchecked. No measured shift was compared for Be. No measured shift was compared for Zr.", "limits": "There is no silicon channel, gate metal or fixed charge, and the layer was put at the interface by hand. The potentials have no explicit long-range electrostatics. PET-MAD's energies favour large dipoles more than r²SCAN's do, so it probably exaggerates differences between layers. The slab's free faces can set its gap. The melt's height is fixed by an assumed volume for each oxide, which the added thickness mostly repeats.", "note": "This is one small glass. Its step scatters from glass to glass by 0.6 to 1.2 V, depending on the layer, so only the mean of many is a prediction. A state's shares are as the DFT code divides it among the atoms, and another division would give other shares.", "zero_of_the_shifts": "The blank only adds HfO₂ to HfO₂, which should shift nothing, yet its vacuum step lies 0.26 ± 0.05 V from that of the stack with no layer, for an unknown cause. So the zero of these shifts is unsure by about that much, and those from the blank were mostly more negative than the measured ones.", "threshold_shift_of_all_cells_V": {"mean": 0.034, "standard_error": 0.067, "cells": 128, "mean_from_the_stack_with_no_layer": 0.299}, "r2SCAN": {"vacuum_step_hafnia_less_silica_eV": -1.775, "slab_gap_eV": 2.568, "highest_filled_state_shares": {"Si": 0.04, "O": 0.94, "Hf": 0.0, "Zr": 0.0, "Be": 0.02}, "lowest_empty_state_shares": {"Si": 0.0, "O": 0.37, "Hf": 0.54, "Zr": 0.08, "Be": 0.0}, "threshold_shift_V": 1.379, "largest_force_left_eV_per_angstrom": 0.098, "dopants": {"Be": {"effective_coordination_number": 3.13, "oxygen_bond_angstrom": 1.555, "share_of_its_oxygens_on_Si": 0.82, "share_of_its_oxygens_on_Hf": 0.09}, "Zr": {"effective_coordination_number": 5.59, "oxygen_bond_angstrom": 2.109, "share_of_its_oxygens_on_Si": 0.6, "share_of_its_oxygens_on_Hf": 0.45}}, "Si_O_Si_bridges": 38, "oxygens_on_one_Si": 20, "O_O_bonds": 0}, "structure_from_the_learned_potentials": {"cell_angstrom": [10.5, 10.5, 29.0], "elements": "Si O O Si Si Si Si O O Si Si O Si O O O O O O Si O O Si O O O O Si O Si O Si O O O O O O Si O O O Si O Si O Si Si O Si O Si Si O O Si O O O O O O O Si O Si O O O O O O O O O O Hf O O O O O O Hf Hf O Hf Hf Hf Hf O Hf O O Hf Hf Hf O O O O O O Hf Hf O O O O O O O Hf O O Hf O O O O O Hf O Hf O O O O O O O Hf O Hf O Hf Hf O O O Hf O Hf Hf O O Zr Be O Be O Zr O O Be Zr O O O Zr Be O O O", "tags": "11100111110010101000110110011010100010101011100001110010100110110111010111121121121111111211121121112122112111212211122121112212122112112111221111111111111111111111", "positions_angstrom": [[7.067, 2.536, 11.912], [5.323, 1.161, 14.572], [4.049, 9.719, 12.316], [3.596, 3.694, 6.491], [5.059, 10.08, 8.311], [5.291, 4.843, 11.98], [2.036, 5.072, 14.394], [1.599, 10.176, 11.146], [2.608, 3.591, 14.033], [9.128, 10.278, 13.724], [6.963, 6.134, 8.078], [6.933, 4.547, 8.369], [0.204, 0.552, 10.983], [4.485, 0.013, 5.1], [2.407, 10.09, 17.34], [4.47, 0.942, 7.614], [7.724, 3.314, 10.673], [0.477, 1.61, 7.758], [4.698, 9.013, 7.163], [1.615, 8.083, 6.95], [2.03, 6.296, 13.307], [10.06, 5.97, 9.281], [4.222, 6.594, 6.444], [6.575, 5.834, 11.786], [4.617, 4.588, 10.533], [10.227, 4.294, 7.1], [6.672, 10.283, 8.477], [4.498, 8.686, 11.066], [5.92, 3.614, 16.246], [5.058, 1.201, 6.097], [8.18, 2.619, 13.098], [3.952, 9.093, 5.699], [10.017, 0.016, 9.61], [4.401, 7.62, 5.163], [2.312, 8.982, 5.74], [0.42, 6.954, 6.877], [0.517, 2.105, 10.97], [8.428, 6.353, 7.376], [4.222, 3.29, 9.572], [5.656, 6.439, 7.186], [9.763, 0.177, 12.315], [4.059, 3.789, 8.038], [1.9, 2.119, 14.216], [3.12, 2.417, 10.29], [7.076, 3.177, 9.184], [4.502, 2.638, 5.647], [7.608, 0.792, 7.578], [0.862, 3.185, 7.575], [8.03, 2.126, 8.45], [7.038, 7.136, 10.966], [6.303, 6.111, 20.931], [9.981, 6.363, 10.861], [9.959, 5.845, 7.616], [2.048, 3.235, 6.474], [8.117, 8.962, 13.449], [10.395, 0.1, 8.011], [6.71, 7.049, 9.397], [1.39, 3.783, 9.001], [3.802, 5.15, 5.842], [4.453, 9.526, 9.703], [3.635, 7.391, 11.245], [8.996, 0.065, 7.149], [0.725, 6.812, 16.803], [3.639, 7.037, 16.194], [0.916, 9.347, 7.75], [2.39, 10.064, 12.528], [5.658, 2.478, 9.515], [4.336, 5.534, 13.04], [6.688, 1.162, 6.262], [0.637, 7.31, 11.387], [2.917, 7.122, 7.358], [9.856, 5.074, 11.924], [4.027, 10.25, 19.941], [2.874, 3.455, 17.158], [4.982, 8.901, 17.794], [6.86, 0.303, 23.9], [6.989, 5.458, 16.24], [1.648, 8.932, 13.437], [8.79, 6.079, 22.26], [6.472, 8.484, 19.974], [2.505, 1.015, 13.202], [10.054, 4.039, 21.518], [2.454, 1.376, 15.598], [4.734, 3.298, 17.98], [9.496, 6.895, 17.977], [2.863, 5.651, 15.74], [2.014, 1.626, 17.816], [5.479, 6.719, 19.239], [0.254, 2.381, 20.499], [5.388, 5.879, 22.769], [7.189, 7.06, 17.85], [5.681, 2.396, 21.061], [7.206, 10.138, 17.447], [3.7, 9.471, 22.728], [5.947, 10.294, 19.11], [10.466, 5.984, 20.992], [7.726, 7.657, 21.553], [4.07, 2.526, 19.783], [9.513, 8.65, 16.881], [1.541, 3.511, 19.213], [6.772, 4.881, 23.743], [9.165, 7.449, 19.994], [0.492, 7.58, 22.024], [5.62, 9.922, 22.709], [2.892, 8.849, 18.87], [5.226, 6.711, 16.181], [7.534, 2.746, 21.81], [3.825, 7.554, 20.351], [6.422, 2.084, 19.054], [1.127, 8.401, 19.468], [2.112, 2.542, 21.644], [3.176, 7.034, 17.786], [2.864, 0.614, 21.472], [6.186, 7.95, 22.88], [7.968, 4.371, 14.819], [6.631, 8.48, 16.479], [3.77, 5.025, 19.003], [6.505, 0.335, 21.092], [4.746, 4.166, 21.746], [6.236, 4.75, 18.418], [3.634, 6.611, 23.271], [2.97, 4.079, 20.74], [7.682, 7.137, 15.243], [9.254, 0.184, 17.271], [8.669, 9.337, 22.171], [10.013, 0.871, 21.615], [0.217, 1.532, 17.257], [9.025, 2.466, 23.849], [8.107, 1.998, 16.619], [1.961, 5.705, 21.237], [4.58, 1.357, 22.296], [7.891, 3.272, 18.144], [0.499, 4.879, 14.834], [8.302, 0.995, 22.73], [9.214, 2.742, 19.332], [10.325, 9.4, 20.774], [8.426, 4.122, 22.944], [9.43, 10.262, 19.148], [1.59, 0.868, 19.717], [8.608, 7.269, 11.162], [2.584, 7.738, 22.027], [1.579, 9.669, 21.776], [4.009, 0.049, 15.914], [1.963, 5.215, 17.86], [5.47, 9.236, 15.03], [6.11, 8.452, 11.546], [9.696, 3.998, 13.551], [8.644, 7.663, 14.135], [10.12, 10.162, 15.017], [1.634, 2.796, 10.139], [3.014, 8.365, 15.54], [0.749, 8.417, 15.459], [0.296, 5.682, 18.984], [10.188, 7.48, 14.087], [3.312, 6.458, 12.41], [6.987, 2.426, 14.9], [4.535, 1.21, 17.422], [8.665, 5.057, 17.361], [5.861, 3.421, 12.604], [6.199, 10.133, 13.279], [0.937, 7.503, 12.848], [7.817, 0.563, 14.373], [6.592, 0.989, 11.89], [0.32, 2.355, 14.026]]}, "structure_after_r2SCAN": {"cell_angstrom": [10.5, 10.5, 29.0], "elements": "Si O O Si Si Si Si O O Si Si O Si O O O O O O Si O O Si O O O O Si O Si O Si O O O O O O Si O O O Si O Si O Si Si O Si O Si Si O O Si O O O O O O O Si O Si O O O O O O O O O O Hf O O O O O O Hf Hf O Hf Hf Hf Hf O Hf O O Hf Hf Hf O O O O O O Hf Hf O O O O O O O Hf O O Hf O O O O O Hf O Hf O O O O O O O Hf O Hf O Hf Hf O O O Hf O Hf Hf O O Zr Be O Be O Zr O O Be Zr O O O Zr Be O O O", "tags": "11100111110010101000110110011010100010101011100001110010100110110111010111121121121111111211121121112122112111212211122121112212122112112111221111111111111111111111", "positions_angstrom": [[7.297, 2.654, 11.869], [5.551, 1.326, 14.459], [4.232, 9.809, 12.273], [3.596, 3.694, 6.491], [5.059, 10.08, 8.311], [5.456, 4.907, 11.966], [2.283, 5.197, 14.311], [1.776, 10.295, 11.04], [2.837, 3.72, 13.908], [9.322, 10.412, 13.671], [6.963, 6.134, 8.078], [6.933, 4.547, 8.369], [0.338, 0.612, 10.92], [4.485, 0.013, 5.1], [2.728, 10.299, 17.244], [4.47, 0.942, 7.614], [7.849, 3.443, 10.602], [0.477, 1.61, 7.758], [4.698, 9.013, 7.163], [1.615, 8.083, 6.95], [2.205, 6.416, 13.226], [10.101, 5.999, 9.265], [4.222, 6.594, 6.444], [6.72, 5.922, 11.786], [4.756, 4.651, 10.533], [10.227, 4.294, 7.1], [6.672, 10.283, 8.477], [4.653, 8.741, 11.056], [6.187, 3.803, 16.129], [5.058, 1.201, 6.097], [8.431, 2.733, 13.028], [3.952, 9.093, 5.699], [10.067, 0.032, 9.616], [4.401, 7.62, 5.163], [2.312, 8.982, 5.74], [0.42, 6.954, 6.877], [0.59, 2.169, 10.95], [8.428, 6.353, 7.376], [4.288, 3.354, 9.586], [5.656, 6.439, 7.186], [9.951, 0.24, 12.262], [4.059, 3.789, 8.038], [2.133, 2.253, 14.107], [3.18, 2.543, 10.361], [7.108, 3.194, 9.175], [4.502, 2.638, 5.647], [7.608, 0.792, 7.578], [0.862, 3.185, 7.575], [8.03, 2.126, 8.45], [7.174, 7.202, 10.934], [6.656, 6.35, 20.799], [10.116, 6.458, 10.817], [9.959, 5.845, 7.616], [2.048, 3.235, 6.474], [8.309, 9.097, 13.38], [10.395, 0.1, 8.011], [6.773, 7.069, 9.391], [1.39, 3.783, 9.001], [3.802, 5.15, 5.842], [4.478, 9.566, 9.709], [3.819, 7.436, 11.228], [8.996, 0.065, 7.149], [0.99, 6.981, 16.662], [3.908, 7.228, 16.046], [0.916, 9.347, 7.75], [2.577, 10.191, 12.418], [5.7, 2.504, 9.549], [4.506, 5.597, 13.038], [6.688, 1.162, 6.262], [0.787, 7.418, 11.276], [2.917, 7.122, 7.358], [10.043, 5.192, 11.902], [4.351, 10.483, 19.804], [3.166, 3.656, 17.03], [5.307, 9.069, 17.719], [7.206, 0.556, 23.764], [7.254, 5.636, 16.114], [1.84, 9.05, 13.312], [9.136, 6.332, 22.124], [6.812, 8.719, 19.859], [2.717, 1.128, 13.105], [10.4, 4.292, 21.383], [2.722, 1.559, 15.488], [5.021, 3.498, 17.84], [9.786, 7.074, 17.848], [3.144, 5.826, 15.614], [2.303, 1.822, 17.685], [5.819, 6.934, 19.11], [0.589, 2.641, 20.376], [5.733, 6.132, 22.634], [7.468, 7.254, 17.739], [6.019, 2.652, 20.925], [7.498, 10.339, 17.316], [4.046, 9.724, 22.592], [6.276, 10.514, 18.989], [10.81, 6.241, 20.863], [8.072, 7.91, 21.418], [4.399, 2.758, 19.672], [9.792, 8.83, 16.778], [1.87, 3.75, 19.096], [7.118, 5.134, 23.608], [9.489, 7.677, 19.855], [0.838, 7.833, 21.888], [5.966, 10.175, 22.574], [3.235, 9.048, 18.736], [5.497, 6.91, 16.063], [7.88, 2.999, 21.674], [4.173, 7.786, 20.223], [6.738, 2.279, 18.922], [1.47, 8.621, 19.351], [2.458, 2.795, 21.509], [3.432, 7.251, 17.632], [3.21, 0.867, 21.336], [6.531, 8.203, 22.744], [8.214, 4.518, 14.721], [6.924, 8.672, 16.364], [4.082, 5.258, 18.849], [6.851, 0.588, 20.957], [5.092, 4.419, 21.611], [6.542, 4.93, 18.32], [3.979, 6.864, 23.136], [3.307, 4.333, 20.601], [7.959, 7.289, 15.146], [9.545, 0.38, 17.129], [9.014, 9.59, 22.035], [10.358, 1.124, 21.479], [0.509, 1.728, 17.135], [9.37, 2.719, 23.713], [8.389, 2.192, 16.508], [2.306, 5.958, 21.102], [4.926, 1.61, 22.16], [8.205, 3.469, 18.023], [0.772, 4.969, 14.823], [8.648, 1.248, 22.595], [9.542, 2.978, 19.206], [10.672, 9.661, 20.639], [8.772, 4.375, 22.809], [9.738, 10.482, 19.008], [1.894, 1.11, 19.597], [8.739, 7.353, 11.141], [2.929, 7.991, 21.892], [1.924, 9.922, 21.64], [4.277, 0.254, 15.783], [2.256, 5.42, 17.716], [5.726, 9.41, 14.946], [6.274, 8.544, 11.498], [9.941, 4.121, 13.524], [8.868, 7.782, 13.995], [10.352, 10.314, 14.93], [1.699, 2.858, 10.14], [3.27, 8.554, 15.4], [0.991, 8.56, 15.312], [0.608, 5.902, 18.858], [10.402, 7.611, 13.971], [3.503, 6.519, 12.373], [7.208, 2.573, 14.801], [4.816, 1.425, 17.289], [8.946, 5.252, 17.232], [6.089, 3.513, 12.603], [6.415, 10.23, 13.167], [1.125, 7.617, 12.729], [8.018, 0.687, 14.33], [6.846, 1.102, 11.83], [0.55, 2.46, 13.964]]}, "run_times": ["melt and quench of 2 cells with the learned potential PET-MAD, 64 runs (164 atoms): 2,131 to 5,766 s each on 4 vCPUs (AMD EPYC, Intel Xeon).", "r²SCAN relaxation, 128 runs (164 atoms): 101 to 643 s each on 16 vCPUs (AMD EPYC, Intel Xeon).", "HSE06 single point, 4 runs (164 atoms): 531 to 794 s each on 16 vCPUs (AMD EPYC, Intel Xeon)."]}